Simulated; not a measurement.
{"material": "amorphous SiO₂/largely crystalline HfO₂ with an oxide layer of 75% Lu and 25% Ca", "family": "dipole layers between amorphous silica and largely crystalline hafnia", "design": {"dopant": "Ca", "codopant": "Lu", "share": 75}, "added_cations_1e14_per_cm2": {"Ca": 1.81, "Lu": 5.44}, "method": "Learned potentials made this structure. NEP89 quenched the two films, and PET-MAD relaxed them, and then, with every mass set to 25 u, melted the middle of the stack at 5000 K, held it at 3200 K for 4.5 ps, cooled it to 1400 K in 9 ps and then to 100 K, and relaxed it. r²SCAN at 500 eV (PAW, Γ point, dipole correction) then relaxed it for up to 12 steps, towards 0.12 eV/Å. Atoms tagged 0 stayed where the potentials put them, and those tagged 2 moved as one body. The undoped stacks' and crystalline oxides' values were calculated beforehand in the DFT code, with the same PAW files. A threshold shift is the vacuum step of a blank, which is the same stack with a layer of HfO₂, less this stack's.", "check_against_measurements": "This method missed its check: for six elements, differences between mean shifts were 0.32 V off, where 0.25 was allowed and predicting no change gives 0.44. That supports a large change's direction, and not its size. The other quantities are unchecked. No measured shift was compared for Ca. No measured shift was compared for Lu.", "limits": "There is no silicon channel, gate metal or fixed charge, and the layer was put at the interface by hand. The potentials have no explicit long-range electrostatics. PET-MAD's energies favour large dipoles more than r²SCAN's do, so it probably exaggerates differences between layers. The slab's free faces can set its gap. The melt's height is fixed by an assumed volume for each oxide, which the added thickness mostly repeats.", "note": "This is one small glass. Its step scatters from glass to glass by 0.6 to 1.2 V, depending on the layer, so only the mean of many is a prediction. A state's shares are as the DFT code divides it among the atoms, and another division would give other shares.", "zero_of_the_shifts": "The blank only adds HfO₂ to HfO₂, which should shift nothing, yet its vacuum step lies 0.26 ± 0.05 V from that of the stack with no layer, for an unknown cause. So the zero of these shifts is unsure by about that much, and those from the blank were mostly more negative than the measured ones.", "threshold_shift_of_all_cells_V": {"mean": -0.442, "standard_error": 0.078, "cells": 128, "mean_from_the_stack_with_no_layer": -0.178}, "r2SCAN": {"vacuum_step_hafnia_less_silica_eV": -0.317, "slab_gap_eV": 4.063, "highest_filled_state_shares": {"Si": 0.05, "O": 0.94, "Hf": 0.0, "Lu": 0.0, "Ca": 0.0}, "lowest_empty_state_shares": {"Si": 0.11, "O": 0.61, "Hf": 0.06, "Lu": 0.18, "Ca": 0.03}, "threshold_shift_V": -1.223, "largest_force_left_eV_per_angstrom": 0.077, "dopants": {"Ca": {"effective_coordination_number": 4.05, "oxygen_bond_angstrom": 2.3, "share_of_its_oxygens_on_Si": 0.6, "share_of_its_oxygens_on_Hf": 0.5}, "Lu": {"effective_coordination_number": 5.02, "oxygen_bond_angstrom": 2.216, "share_of_its_oxygens_on_Si": 0.54, "share_of_its_oxygens_on_Hf": 0.54}}, "Si_O_Si_bridges": 41, "oxygens_on_one_Si": 14, "O_O_bonds": 0}, "structure_from_the_learned_potentials": {"cell_angstrom": [10.5, 10.5, 29.0], "elements": "Si O Si O O O O Si Si Si O Si Si O O O O O Si O O O Si Si O O Si O O Si Si O Si O O O O O Si O O Si O O O O O Si Si O O O O Si Si O O O O O O Si Si O O O O Si O Si O O O Hf Hf O Hf Hf O Hf Hf O O O O O O O O O Hf Hf Hf O O O O O O O Hf Hf Hf Hf O O O O Hf O O O Hf O O Hf O O O O O Hf O O O O O Hf O O O O Hf O Hf Hf Hf Hf O O O O O Hf Lu Ca O Lu Lu Lu O O O O O O Lu Ca O O Lu O O", "tags": "1111100100001101100111010101011000010011100001010010110000011100101110112221112112112111112221111212111212121111121222121121221211121111121112211111111111111111111", "positions_angstrom": [[6.185, 6.572, 9.484], [7.752, 6.636, 12.984], [1.944, 4.173, 10.618], [2.083, 5.301, 14.066], [7.031, 0.566, 9.378], [4.228, 0.771, 5.952], [3.615, 0.023, 8.306], [10.086, 5.906, 9.972], [8.544, 1.323, 6.067], [1.654, 8.799, 6.572], [7.317, 7.693, 6.049], [6.32, 3.353, 6.104], [6.362, 1.424, 13.401], [7.34, 2.971, 10.053], [10.498, 6.438, 8.493], [6.948, 7.454, 10.619], [9.014, 4.769, 9.705], [3.289, 8.769, 6.403], [4.272, 9.977, 6.921], [2.932, 4.686, 16.634], [10.389, 0.533, 12.208], [6.28, 3.024, 13.364], [1.027, 1.058, 5.783], [6.272, 2.147, 9.167], [3.034, 5.487, 7.968], [4.877, 1.865, 9.828], [7.544, 6.204, 6.691], [9.591, 7.064, 11.034], [8.376, 9.32, 7.932], [9.158, 10.316, 13.056], [8.715, 3.492, 10.701], [3.107, 3.1, 7.078], [0.102, 6.146, 6.913], [7.594, 2.522, 5.519], [7.888, 10.376, 5.652], [9.953, 2.425, 10.409], [9.104, 5.886, 6.384], [1.35, 9.315, 8.113], [6.197, 1.906, 16.222], [9.697, 10.402, 9.861], [0.733, 5.279, 11.012], [2.081, 4.222, 7.613], [1.308, 1.248, 7.388], [0.946, 4.78, 6.606], [2.177, 1.953, 5.005], [5.814, 0.999, 14.912], [8.712, 1.345, 7.712], [2.922, 8.73, 13.177], [7.343, 9.203, 6.652], [6.665, 4.953, 6.111], [5.203, 0.82, 12.444], [1.139, 9.95, 5.525], [1.981, 8.096, 14.464], [3.96, 5.772, 9.289], [8.544, 0.18, 8.836], [5.803, 9.532, 7.043], [6.145, 2.661, 7.582], [0.892, 7.412, 6.263], [7.179, 6.339, 8.27], [8.724, 3.965, 12.197], [1.549, 3.74, 9.083], [0.102, 0.98, 10.678], [2.012, 0.276, 8.5], [4.918, 3.121, 5.267], [3.135, 5.289, 10.573], [10.025, 1.533, 5.423], [1.606, 0.739, 10.01], [8.171, 7.538, 11.737], [5.452, 5.105, 9.59], [3.613, 2.255, 5.778], [4.684, 7.297, 9.239], [7.252, 0.94, 17.058], [2.033, 9.654, 22.146], [9.039, 7.983, 23.277], [0.3, 5.546, 21.668], [0.315, 3.604, 20.619], [9.06, 2.662, 21.05], [0.035, 0.191, 18.914], [9.048, 4.557, 22.174], [3.678, 0.389, 18.82], [5.392, 7.852, 19.599], [7.29, 6.738, 23.405], [8.918, 7.132, 17.666], [7.328, 1.162, 20.928], [5.537, 1.591, 22.851], [0.546, 3.704, 17.274], [4.742, 2.263, 16.849], [5.593, 4.58, 18.183], [8.795, 9.72, 18.422], [5.482, 1.738, 19.26], [3.78, 0.256, 22.684], [7.281, 0.255, 22.695], [5.536, 7.992, 23.27], [0.31, 6.174, 19.674], [3.834, 3.701, 20.458], [6.681, 8.822, 15.282], [1.88, 9.965, 18.669], [3.791, 9.178, 23.987], [0.113, 8.793, 19.875], [9.04, 1.587, 22.867], [8.777, 7.914, 19.568], [5.112, 8.997, 16.468], [1.99, 7.928, 19.535], [3.8, 5.55, 21.667], [3.755, 6.418, 19.754], [2.038, 1.591, 22.849], [9.768, 3.381, 14.944], [2.028, 7.084, 21.47], [7.044, 5.689, 17.506], [3.632, 1.052, 20.856], [8.996, 1.756, 19.089], [3.744, 8.997, 19.839], [2.074, 2.628, 20.998], [5.55, 4.564, 22.164], [5.9, 7.462, 17.695], [0.278, 0.253, 22.694], [5.53, 7.083, 21.464], [3.789, 6.736, 23.407], [9.872, 9.848, 14.417], [0.285, 9.173, 23.995], [5.462, 9.871, 18.281], [2.478, 6.558, 15.875], [7.279, 9.176, 23.995], [4.319, 7.334, 15.659], [2.049, 4.561, 22.165], [0.29, 6.732, 23.414], [7.32, 3.647, 20.654], [7.304, 5.548, 21.666], [0.399, 1.077, 20.796], [4.481, 8.341, 13.11], [0.06, 0.682, 16.906], [5.538, 9.656, 22.135], [7.138, 0.393, 19.05], [2.574, 2.174, 18.835], [1.145, 3.856, 15.344], [10.411, 5.614, 17.749], [5.594, 2.678, 21.075], [2.035, 7.986, 23.275], [3.428, 10.133, 16.555], [7.273, 6.342, 19.709], [7.099, 8.998, 20.035], [9.042, 7.08, 21.469], [9.033, 9.65, 22.149], [3.917, 3.625, 18.048], [7.885, 4.215, 14.126], [5.094, 10.284, 10.492], [0.426, 5.931, 15.798], [6.005, 7.207, 14.176], [0.965, 6.65, 12.91], [3.31, 1.829, 13.016], [2.13, 2.135, 14.797], [1.768, 7.189, 17.656], [8.691, 4.548, 17.837], [2.641, 10.344, 13.373], [8.475, 9.062, 12.199], [6.955, 5.768, 15.488], [9.138, 2.584, 16.984], [8.709, 9.187, 16.229], [7.893, 0.846, 13.209], [2.107, 8.031, 11.956], [1.604, 0.113, 15.44], [2.206, 3.026, 11.675], [7.213, 3.124, 15.952]]}, "structure_after_r2SCAN": {"cell_angstrom": [10.5, 10.5, 29.0], "elements": "Si O Si O O O O Si Si Si O Si Si O O O O O Si O O O Si Si O O Si O O Si Si O Si O O O O O Si O O Si O O O O O Si Si O O O O Si Si O O O O O O Si Si O O O O Si O Si O O O Hf Hf O Hf Hf O Hf Hf O O O O O O O O O Hf Hf Hf O O O O O O O Hf Hf Hf Hf O O O O Hf O O O Hf O O Hf O O O O O Hf O O O O O Hf O O O O Hf O Hf Hf Hf Hf O O O O O Hf Lu Ca O Lu Lu Lu O O O O O O Lu Ca O O Lu O O", "tags": "1111100100001101100111010101011000010011100001010010110000011100101110112221112112112111112221111212111212121111121222121121221211121111121112211111111111111111111", "positions_angstrom": [[6.107, 6.629, 9.406], [7.621, 6.768, 12.871], [1.88, 4.237, 10.628], [1.868, 5.343, 13.875], [7.033, 0.557, 9.377], [4.228, 0.771, 5.952], [3.615, 0.023, 8.306], [10.011, 5.874, 9.92], [8.544, 1.323, 6.067], [1.654, 8.799, 6.572], [7.317, 7.693, 6.049], [6.32, 3.353, 6.104], [6.232, 1.504, 13.135], [7.288, 2.966, 10.043], [10.498, 6.438, 8.493], [6.788, 7.582, 10.528], [9.015, 4.705, 9.505], [3.289, 8.769, 6.403], [4.272, 9.977, 6.921], [2.614, 4.766, 16.397], [10.276, 0.605, 12.174], [6.25, 3.089, 12.967], [1.027, 1.058, 5.783], [6.245, 2.121, 9.155], [3.034, 5.487, 7.968], [4.831, 1.817, 9.735], [7.544, 6.204, 6.691], [9.398, 7.034, 10.899], [8.376, 9.32, 7.932], [9.017, 10.348, 12.912], [8.682, 3.528, 10.596], [3.107, 3.1, 7.078], [0.102, 6.146, 6.913], [7.594, 2.522, 5.519], [7.888, 10.376, 5.652], [9.907, 2.438, 10.372], [9.104, 5.886, 6.384], [1.35, 9.315, 8.113], [5.851, 2.098, 15.94], [9.731, 10.407, 9.817], [0.624, 5.283, 10.99], [2.081, 4.222, 7.613], [1.308, 1.248, 7.388], [0.946, 4.78, 6.606], [2.177, 1.953, 5.005], [5.435, 1.268, 14.587], [8.712, 1.345, 7.712], [2.544, 8.75, 12.898], [7.343, 9.203, 6.652], [6.665, 4.953, 6.111], [5.115, 0.788, 12.227], [1.139, 9.95, 5.525], [1.718, 8.184, 14.282], [3.899, 5.815, 9.3], [8.544, 0.18, 8.836], [5.803, 9.532, 7.043], [6.145, 2.661, 7.582], [0.892, 7.412, 6.263], [7.179, 6.339, 8.27], [8.695, 4.187, 12.025], [1.544, 3.765, 9.085], [0.087, 1.012, 10.646], [2.012, 0.276, 8.5], [4.918, 3.121, 5.267], [3.057, 5.374, 10.58], [10.025, 1.533, 5.423], [1.6, 0.766, 10.003], [8.046, 7.622, 11.592], [5.396, 5.174, 9.63], [3.613, 2.255, 5.778], [4.61, 7.336, 9.129], [6.871, 1.069, 16.734], [1.646, 9.815, 21.823], [8.652, 8.144, 22.953], [-0.087, 5.707, 21.345], [-0.071, 3.766, 20.314], [8.671, 2.836, 20.742], [-0.343, 0.348, 18.611], [8.662, 4.718, 21.85], [3.268, 0.511, 18.495], [5.007, 8.024, 19.294], [6.903, 6.899, 23.081], [8.552, 7.347, 17.325], [6.921, 1.346, 20.613], [5.15, 1.752, 22.528], [0.213, 3.921, 17.006], [4.39, 2.442, 16.531], [5.247, 4.766, 17.881], [8.401, 9.903, 18.151], [5.085, 1.967, 18.922], [3.393, 0.416, 22.36], [6.894, 0.416, 22.372], [5.15, 8.152, 22.947], [-0.087, 6.344, 19.332], [3.448, 3.861, 20.135], [6.294, 9.028, 14.916], [1.478, 10.074, 18.286], [3.405, 9.338, 23.663], [-0.268, 8.957, 19.567], [8.653, 1.748, 22.543], [8.391, 8.081, 19.255], [4.781, 9.153, 16.173], [1.593, 8.066, 19.211], [3.413, 5.71, 21.343], [3.378, 6.574, 19.428], [1.652, 1.752, 22.525], [9.505, 3.508, 14.689], [1.641, 7.245, 21.146], [6.688, 5.865, 17.199], [3.265, 1.201, 20.536], [8.613, 1.931, 18.788], [3.342, 9.149, 19.518], [1.682, 2.778, 20.682], [5.163, 4.724, 21.84], [5.574, 7.658, 17.395], [-0.108, 0.414, 22.37], [5.143, 7.244, 21.141], [3.402, 6.897, 23.084], [9.687, 9.774, 14.251], [-0.102, 9.334, 23.672], [5.085, 10.051, 17.996], [2.242, 6.622, 15.623], [6.892, 9.337, 23.672], [4.034, 7.471, 15.353], [1.662, 4.722, 21.842], [-0.097, 6.893, 23.09], [6.935, 3.821, 20.335], [6.918, 5.708, 21.343], [0.023, 1.237, 20.476], [4.093, 8.331, 12.675], [-0.341, 0.849, 16.608], [5.152, 9.817, 21.811], [6.746, 0.565, 18.75], [2.177, 2.296, 18.534], [0.907, 3.908, 15.107], [10.061, 5.845, 17.371], [5.216, 2.842, 20.772], [1.649, 8.147, 22.952], [3.102, 10.264, 16.273], [6.901, 6.518, 19.384], [6.71, 9.174, 19.747], [8.656, 7.241, 21.145], [8.646, 9.811, 21.826], [3.613, 3.734, 17.835], [7.661, 4.393, 13.879], [5.023, 10.19, 10.379], [0.096, 6.12, 15.378], [5.678, 7.35, 13.854], [0.506, 6.68, 12.973], [3.234, 1.804, 12.987], [1.818, 2.152, 14.62], [1.415, 7.28, 17.338], [8.353, 4.761, 17.487], [2.402, 10.376, 13.145], [8.362, 9.158, 11.973], [6.565, 5.914, 15.178], [8.818, 2.772, 16.713], [8.29, 9.419, 15.969], [7.749, 0.853, 13.153], [1.555, 8.064, 11.821], [1.233, 0.136, 15.201], [2.16, 3.071, 11.66], [6.888, 3.297, 15.676]]}, "run_times": ["melt and quench of 2 cells with the learned potential PET-MAD, 64 runs (163 atoms): 2,431 to 6,362 s each on 4 vCPUs (AMD EPYC, Intel Xeon).", "r²SCAN relaxation, 128 runs (163 atoms): 152 to 1,458 s each on 16 vCPUs (AMD EPYC, Intel Xeon).", "HSE06 single point, 4 runs (163 atoms): 861 to 1,273 s each on 16 vCPUs (AMD EPYC, Intel Xeon)."]}